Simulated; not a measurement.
{"formula": "CaWO4", "space_group": "I4_1/a", "property": "a calculation that gave no result", "of": {"calculation": "a search for hops corrected by DFT", "settings": {"ion": "O", "by": "interstitial", "charge": 0, "directions": 1}}, "method": {"name": "a search for hops corrected by DFT, for the crystal as relaxed in r²SCAN", "program": "UPET 0.3.1, and the DFT code"}, "notes": ["The remaining notes are on the crystal's structure and ground state.", "In a wide-gap oxide of Ti, V, Nb, Ta, Mo or W, the gap in r²SCAN is typically 0 to 15% below the measured edge of absorption, by our tests."], "structure": {"origin_choice": 2, "cell": {"a": 5.243, "c": 11.342}, "sites": [["Ca", "4a", 0, 0.25, 0.125], ["W", "4b", 0, 0.25, 0.625], ["O", "16f", 0.1533, 0.0086, 0.711]], "relaxed_in": "r²SCAN", "starting_structure": "a measured one from the Crystallography Open Database"}, "ground_state": {"method": "r²SCAN", "program": "dft", "energy_above_hull_meV_per_atom": 0, "magnetic_order": "none"}, "notes_on_the_results": {"notes": ["No barrier is given for interstitial O in a neutral cell, since one candidate hop's saddle wasn't reached or wasn't sought, and the learned potential's rough energy halfway along it, 0.23 eV in this supercell, leaves open that this hop gives a lower path, once 0.05 eV is allowed for that energy's error. The search ran in the learned potential PET-MAD, in a supercell of 96 atoms that repeats every 10.5 Å, with the crystal's lattice held. The supercell is neutral, but its interstitial may pass charge to the crystal's bands, and a real one may be charged. As the potential relaxes it, without DFT, the interstitial can rest in several forms. Form A is at (0.14, 0.39, 0.48), with 1 W at 1.98 Å and 1 O at 1.48 Å. Form B, which is 0.24 eV higher, is at (0.14, 0.04, 0.45), with 1 W at 1.97 Å and 1 O at 1.48 Å. Form C, which is 0.63 eV higher, is at (0.09, 0.33, 0.31), with 1 O at 1.44 Å. Energies are counted from the interstitial's lowest form, and the potential's values, with the same correction for the cell's size, are in brackets. Those values, all of the potential's other figures below and the lengths of the hops come from structures that the potential relaxed and DFT didn't. The interstitial's hops calculated in r²SCAN are one from form A to form B, in which 2 atoms move together, by 3.00 and 0.87 Å, with its saddle at 0.32 eV (0.30); one from form B to form B, in which 2 atoms move, but not in step, by 2.89 and 0.87 Å, at 0.46 eV (0.43). For the lowest interstitial, DFT's energy is that of a structure which the potential relaxed and DFT didn't. The potential's own energies, on structures that it relaxed and DFT didn't, give 0.43 eV. Taken as they stand, DFT's give a path along c at 0.46 eV, which includes 0.00 eV for the cell's size, from structures that the potential relaxed and DFT didn't. That figure is at best an upper limit, and doesn't count as a value. For such a defect a potential can be much farther from DFT than for a simple ion in a salt. In the supercell the potential has 0.43 eV for the saddle that limits its own easiest path, and on the same structures, with no atom moved, a second potential, PET-OMat, has 0.47 eV.", "The remaining notes are on the crystal's structure and ground state.", "An estimate puts this formula's other structure higher. It rests on a stored DFT result in the DFT code's r²SCAN+rVV10, shifted by a fit to the scale of the DFT code's r²SCAN. Only the shift depends on a structure that a learned potential relaxed."]}, "run_times": {"this_calculation": ["The learned potential PET-MAD, relaxations and nudged elastic bands for an interstitial's hops, then single points of the smaller cell in PET-OMat (97 atoms, at least 15 paths, minima and saddles relaxed again with 193 atoms): 4.7 h on 16 vCPUs (AMD EPYC).", "The learned potential PET-MAD, finite-difference Hessian to precondition DFT's steps, 3 runs (97 atoms): 2.8 to 2.9 min each on 4 vCPUs (AMD EPYC), summing to 8.6 min.", "r²SCAN single point, 5 runs (97 atoms, 1 k-point, spin-polarised): 18 to 29 s each on 16 vCPUs (AMD EPYC), summing to 1.9 min.", "Together these used 77 vCPU-hours."]}}